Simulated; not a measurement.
{"film": "amorphous Ga–Zn oxide (Ga:Zn = 1:1)", "defect": "an oxygen vacancy", "method": "Plane-wave PAW DFT in VASP 6.6.1, with the potentials In_d, Ga_d_GW, Zn, O and H, at 450 eV, in a periodic amorphous cell of about 72 metal atoms, made self-consistent at the one k-point (¼, ¼, ¼). Each run begins with a rough one in PBEsol, which in a charged cell gives a BRMIX warning, as it starts from neutral atoms. Every run is a single point at a structure that r²SCAN relaxed in our DFT code, in a cell that a learned potential had quenched. A defect's structure is a minimum from a search about one site. It needn't be the lowest there, nor its charge the stable one. The cell has one defect for about 100 O, and a uniform background cancels any charge. Its O are matched to the perfect film's by the least movement, which also names any vacant site, and a distance from the defect is from the nearest of that site and its H. r²SCAN and LAK are meta-GGAs, and HSE06 is a screened hybrid. A shift is a core electron's binding energy, as XPS sees it, less its element's mean in the perfect cell. An initial-state shift has no hole, and is that of the depth of r²SCAN's 1s level, for the metals too. A shift with the hole comes from the cost in total energy of taking an electron from one atom's O 1s, In 3d, Ga 2p or Zn 2p shell and out of the cell, while the valence electrons relax, without spin, and the atoms and the other core electrons are held. That cost less the 1s level's depth is set against its mean over eight O, or two atoms of that metal, drawn at random from the perfect cell, and the difference is added to the initial-state shift. A defect's cell is aligned with the perfect one on the levels of the half of the atoms that lie furthest from the defect. The atoms described are any hydroxyl's O, the nearest metal to any H on metal and, where electrons are trapped, the nearby metal or pair of metals whose spheres gain most s electrons in r²SCAN. Beside an H, those must also match the metals that hold the electrons in our DFT code. If that leaves no O or no metal, the most changed one is added, which is that within 4 Å whose 1s level the defect moves most, up or down. In, Ga and Zn count as bonded to O within 2.65, 2.35 and 2.5 Å, and to H within 2.45, 2.2 and 2.25, and H to O within 1.3.", "film's_making": "The film is modelled by 8 cubic, periodic and stoichiometric cells of 162 atoms, with no surface and no hydrogen of their own. A learned potential cooled each from a melt, at 10 K/ps from 1,900 to 700 K, at no pressure. r²SCAN relaxed the cells to zero pressure, though a cube keeps a shear stress of about 1 GPa, and aged them: it put a vacancy (neutral, and +2) or a proton at each O, or a hydride beside each metal atom, relaxed, undid that and relaxed again, and kept any form that was over 0.04 eV lower with no O–O or metal–metal bond. A wider search can still find lower ones. A sputtered or ALD film isn't made so, and its structure may differ.", "known_errors": "An initial-state shift can have the wrong sign beside a defect: in our first 450 or so defects, r²SCAN's hole added 0.4 to 1.0 eV at a hydroxyl, and took 0.3 to 1.0 eV from a metal with trapped electrons, 0.2 ± 0.1 from a hydride's metal and 0.1 ± 0.2 from an O beside a vacancy. Beside a charged defect that was alone, with no free carriers, the shifts would be roughly 0.2 eV higher for each positive charge and lower for each negative one, which can be 100% of them, and that isn't added. The few drawn atoms leave the zero of the shifts with a hole unsure by about 0.04 eV, or 8% of a shift of 0.5 eV. In five defects' cells, a cutoff of 600 eV or four k-points moved r²SCAN's shifts by at most 0.01 eV, or 2% of their mean size. Between gases, such shifts were within about 5% of those of PySCF with all electrons, though each metal had only two or three gases. No larger cell was tried, and no second code has repeated a film.", "lab_check": "Against hydroxyls' measured O 1s shifts in eight crystalline hydroxides and oxyhydroxides, r²SCAN's were 14% (0.16 eV) off on average, mostly too small, which passes our bar of 25%. LAK's and HSE06's were 12% off. In amorphous InGaZnO₄, ZnGa₂O₄ and ZnAl₂O₄, seven separations of O 1s from a metal's line, less the same in that metal's own oxide, were 92% (0.23 eV) off in r²SCAN, which misses that bar, though the sources themselves scatter by 0.1 to 0.3 eV. The shifts of metal–metal bonds in GaSe and InSe had the right sign and were 33% too small, but are too few for a test. No shift at a vacancy or a hydride was checked.", "series": "XPS shifts: oxygen vacancies in amorphous Ga–Zn oxide (Ga:Zn = 1:1)", "cell": {"name": "cell 2, site 155", "atoms_with_no_defect": "Ga36 Zn36 O90", "side_Å": 12.53, "film's_density_g/cm³": 5.17}, "charge": "0", "metals_about_the_vacant_site_in_the_perfect_film": "GaZn2", "atoms_within_4_Å_of_the_defect_or_described_below,_by_their_numbers_in_this_cell,_xyz_in_Å": "the vacant site: 0.00 0.00 0.00; Ga 28: 0.30 0.80 -1.17; Zn 70: 1.40 -0.65 0.38; Zn 68: -2.03 0.04 0.84; O 136: -1.35 -1.52 1.70; O 114: -1.72 1.94 0.77; O 112: -1.12 1.29 -2.28; O 91: 1.23 -2.00 1.83; O 148: 0.46 2.89 -0.90; O 139: 1.81 0.75 -2.38; Ga 0: -0.17 2.96 0.87; O 141: 3.08 0.41 0.64; O 155: 2.65 -1.73 -0.88; O 130: 0.41 -3.41 -0.29; O 117: 1.40 2.59 1.79; Ga 22: -0.42 -3.16 1.42; O 145: -3.48 -0.82 -0.35; Ga 16: 1.30 -0.93 3.32; Zn 65: 2.38 -1.08 -2.70; O 100: 0.23 0.48 3.72; Ga 3: 3.00 2.17 0.99; Zn 52: -2.84 -2.55 -1.09", "atoms": [{"line": "O 1s of atom 139", "is": "the most changed O within 4 Å", "neighbours_(and_how_many_O_each_metal_has)": "Ga at 1.86 Å (4 O), Ga at 1.94 Å (3 O), Zn at 1.94 Å (4 O)", "from_the_defect_Å": 3.08, "in_the_perfect_film": "Ga at 1.84 Å (4 O), Ga at 1.87 Å (4 O), Zn at 1.95 Å (4 O)", "moved_from_there_Å": 0.12, "initial-state_shift_in_r²SCAN_eV": 0.03, "of_which_the_change_from_the_perfect_film_eV": -0.42, "shift_with_the_hole_eV": {"r²SCAN": -0.09, "LAK": -0.07, "HSE06": -0.09}}, {"line": "Ga 2p of atom 28", "is": "a metal with a share of the trapped electrons", "neighbours": "O at 1.87, 1.94 and 2.11 Å; nearest metal Zn at 2.39 Å", "from_the_defect_Å": 1.45, "in_the_perfect_film": "O at 1.76, 1.83, 1.84 and 1.96 Å; nearest metal Ga at 2.73 Å", "moved_from_there_Å": 0.31, "s_electrons_gained_in_r²SCAN": 0.14, "initial-state_shift_in_r²SCAN_eV": 0.08, "of_which_the_change_from_the_perfect_film_eV": 0.07, "shift_with_the_hole_eV": {"r²SCAN": -0.31, "LAK": -0.31, "HSE06": -0.36}}, {"line": "Zn 2p of atom 70", "is": "a metal with a share of the trapped electrons", "neighbours": "O at 1.99, 2.00 and 2.08 Å; nearest metal Ga at 2.39 Å", "from_the_defect_Å": 1.59, "in_the_perfect_film": "O at 1.89, 1.96, 1.98 and 2.01 Å; nearest metal Ga at 2.88 Å", "moved_from_there_Å": 0.32, "s_electrons_gained_in_r²SCAN": 0.06, "initial-state_shift_in_r²SCAN_eV": 0.41, "of_which_the_change_from_the_perfect_film_eV": 0.73, "shift_with_the_hole_eV": {"r²SCAN": -0.22, "LAK": -0.27, "HSE06": -0.26}}], "other_atoms_within_4_Å": {"columns": "the atom (and its neighbours), its distance from the defect in Å, its initial-state shift in r²SCAN, and the change in that from the perfect film, in eV", "rows": ["Zn 68 (4 O, was 5 O) 2.20 -0.02 0.59", "O 136 (Ga2Zn) 2.65 -0.72 0.03", "O 114 (GaZn2) 2.70 0.23 0.30", "O 112 (Ga3) 2.85 -0.36 -0.24", "O 91 (Ga2Zn) 2.98 -0.30 -0.29", "O 148 (Ga4) 3.07 0.29 -0.22", "Ga 0 (4 O) 3.09 0.12 -0.01", "O 141 (GaZn2) 3.17 -0.55 -0.20", "O 155 (GaZn3) 3.28 -0.04 -0.06", "O 130 (Ga2Zn) 3.44 -0.49 -0.11", "O 117 (Ga2Zn) 3.45 0.07 -0.06", "Ga 22 (6 O, was 5 O) 3.49 -0.09 0.04", "O 145 (Zn4) 3.59 0.09 -0.04", "Ga 16 (4 O) 3.68 -0.18 -0.07", "Zn 65 (4 O) 3.76 0.33 -0.09", "O 100 (GaZn2) 3.76 -0.43 -0.10", "Ga 3 (4 O) 3.83 0.00 -0.12", "Zn 52 (4 O) 3.97 -0.08 0.26"]}, "initial-state_shifts_in_r²SCAN_of_the_cell's_89_O": {"mean_change_from_the_perfect_film_of_the_12_within_4_Å_eV": -0.12, "greatest_eV": {"here": 0.83, "at_the_same_sites_in_the_perfect_film": 0.87}, "number_over_+0.8_eV": {"here": 3, "at_the_same_sites_in_the_perfect_film": 2}}, "mean_seconds_for_one_hole_on_16_vCPUs,_with_the_last_two_starting_from_r²SCAN's_orbitals": {"the start in PBEsol": 255, "r²SCAN": 306, "LAK": 395, "HSE06": 2821}, "run_times": ["r²SCAN ground state, with core levels and field gradients, in VASP, 2 runs (161 to 162 atoms): 324 to 400 s each on 16 vCPUs (AMD EPYC, Intel Xeon).", "single points with a core hole in r²SCAN, then LAK, then HSE06, in VASP, 3 runs (161 atoms): 3,438 to 4,075 s each on 16 vCPUs (AMD EPYC).", "LAK ground state, with core levels and field gradients, in VASP (161 atoms): 532 s on 16 vCPUs (Intel Xeon).", "HSE06 ground state, with core levels and field gradients, in VASP (161 atoms): 3,785 s on 16 vCPUs (AMD EPYC)."]}